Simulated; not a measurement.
{"formula": "Ta4NbW4", "space_group": "I4/mmm", "property": "optical response and colour of a metal", "method": {"name": "r²SCAN", "program": "dft", "known_error": "In our tests on 21 metals, its reflectance near 633 nm missed the measured one by 4 percentage points in the median, but by 19 to 28 in copper, TiN and AuAl₂, and in an earlier test by 38 in VN."}, "notes": ["The spectrum is that of independent particles, without local fields or spin–orbit coupling. The free electrons' damping isn't calculated, but taken as 0.1 eV. The transitions between bands are smeared by 0.1 eV, and their lifetimes, which would smooth peaks and dips, are left out.", "A reflectance is a flat surface's at normal incidence, and the colour is that of its mirror reflection in daylight. They and ε are means over polarisations. The film is free-standing and has that mean ε, and the sunlight is AM1.5G. The sphere is far smaller than the wavelength, and a value for a range is a mean over photon energy.", "The lowest plasmon is taken as the first energy at which ε₁ rises through zero with an ε₂ under 2, or under 5 if that zero is sharp. The strongest peak of energy loss can lie far higher. Over 8 eV ε₁ often grazes zero, so the plasmon can be many eV wide, and another zero could have counted. Its energy hasn't been tested against measurement."], "structure": {"cell": {"a": 9.73, "c": 3.217}, "sites": [["Ta", "8h", 0.3337, 0.3337, 0], ["Nb", "2a", 0, 0, 0], ["W", "8i", 0.3387, 0, 0]], "relaxed_in": "r²SCAN", "starting_structure": "a calculated one from the Alexandria database"}, "values": {"unscreened_plasma_energy_of_free_electrons_eV": 6.56, "least_unscreened_plasma_energy_over_polarisations_eV": 6.12, "polarisation_of_plasmon_and_onset": "along c", "lowest_plasmon_eV": 23.74, "interband_onset_eV": null, "reflectance_percent": {"450 nm": 51, "550 nm": 53, "633 nm": 55, "650 nm": 55}, "permittivity_at_633_nm": {"ε1": -1.2, "ε2": 20}, "interband_ε2": {"0.5 eV": 83, "0.75 eV": 30, "1 eV": 23, "1.25 eV": 21, "1.5 eV": 19, "2 eV": 19, "3 eV": 19, "5 eV": 18}, "plasmonic_quality_−ε1/ε2_at_633_nm": 0.06, "colour_CIELAB": {"L*": 78, "a*": 1, "b*": 2, "C*": 2}, "sunlight_absorbed_by_an_opaque_piece_percent": 35, "daylight_through_a_10_nm_film_percent": 23, "width_of_hyperbolic_range_eV": 0.0, "absorption_of_a_small_sphere_in_water_um2_per_um3": {"400 to 700 nm": 13, "700 to 1350 nm": 5.1}, "mean_interband_ε2_from_800_to_2500_nm": 29}, "ground_state": {"method": "r²SCAN", "program": "dft", "energy_above_hull_meV_per_atom": 37, "magnetic_order": "none"}, "notes_on_the_results": {"notes": ["The free electrons' plasma energy is 6.56 eV (6.1 across c and 7.4 along c). The plasmon is given for light polarised along c, where the crystal conducts best. That polarisation's ε₁ first rises through zero at 2.14 eV, but with an ε₂ of 19 that is too damped to count as a plasmon. The lowest zero that is sharp, or has little loss, is the plasmon at 23.74 eV.", "Up to 8 eV, the mean ε₂ of the transitions between bands has a local peak of 20 at 5.3 eV. For light polarised along c, the ε₂ of the transitions between bands is already over 1 at 0.3 eV, the lowest energy that is looked at, so no onset is given. A clear window, in which it stays under 1 just above the plasmon, is looked for only where the plasmon lies under 5 eV.", "The absorption of a small sphere of it in water has no strong, clear peak between 0.5 and 5 eV, but rises to 27 μm² per μm³ by 5 eV. The sphere's plasmon needs ε₁ near −3.5 and a small ε₂.", "From 5.16 eV to 5.26 eV, ε₁ is negative for one polarisation and positive for another, and that is the widest of several such stretches. But to count as hyperbolic it has to be larger in size than ε₂ in both, and no such range is 0.05 eV wide. Within that stretch it comes nearest at 5.21 eV, where ε is 0.91 + 21i across c and −0.79 + 18i along c."]}, "run_times": {"this_property": ["r²SCAN single point with independent-particle optics (9 atoms, 375 k-points, 154 bands, k·p interpolation between the k-points): 2.2 min on 4 vCPUs (AMD EPYC)."]}}